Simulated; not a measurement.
{"formula": "SrZnMnF6", "space_group": "P312", "property": "refractive index and optical absorption", "method": {"name": "r²SCAN+U by independent particles, moved to HSE06's gap, without excitons, local fields, phonons or spin–orbit coupling", "program": "dft", "known_error": "We have no test on magnets, and in our tests on 54 other crystals with direct gaps over 1.2 eV, it missed the refractive index measured below the gap by 3% on average."}, "notes": ["In a magnet one shift for all transitions is crude, and those within an ion's own shell, which colour many such crystals, are missing.", "The onsets share the error of HSE06's gap. We have no test on such salts of divalent manganese, and in our tests on ten ionic halides without moments, to which it gave 4 to 6 eV, HSE06 was 1.1 to 2.6 eV narrower than the measured band gap.", "The remaining notes are on the crystal's structure and ground state.", "In our tests on five chlorides and bromides, the gap in r²SCAN with a U was up to 1.5 eV too narrow. We have tested no fluoride, whose gap may be several eV too narrow.", "r²SCAN+U can choose the wrong magnetic order, or give one to a crystal that really has none."], "caution": "The crystal's structure or ground state is in some doubt; see the notes after the results.", "values": {"refractive_index_at_long_wavelengths": 1.46, "electronic_permittivity": 2.12, "refractive_index_at_589_nm": 1.46, "refractive_index_at_589_nm_by_polarisation": {"across c": 1.47, "along c": 1.46}, "birefringence_at_long_wavelengths": 0.01, "birefringence_at_589_nm": 0.011, "abbe_number": 84, "onset_of_direct_absorption_at_1_per_μm_eV": 6.89, "onset_above_band_gap_eV": 2.13, "onset_of_direct_absorption_at_10_per_μm_eV": 8.58, "direct_absorption_at_589_nm_per_μm": 0, "efficiency_of_an_ideal_solar_cell_0.5_μm_thick_by_direct_absorption_percent": 0.0}, "structure": {"cell": {"a": 5.428, "c": 5.188}, "sites": [["Sr", "1a", 0, 0, 0], ["Zn", "1d", "1/3", "2/3", 0.5], ["Mn", "1f", "2/3", "1/3", 0.5], ["F", "6l", 0.0114, 0.3654, 0.283]], "relaxed_in": "r²SCAN+U (U = 1.7 eV on Mn)", "starting_structure": "a calculated one from the Alexandria database"}, "ground_state": {"method": "r²SCAN+U", "program": "dft", "energy_above_hull_meV_per_atom": 27, "magnetic_order": "ferromagnetic", "kind_of_order_is_decided_in_this_method": false}, "notes_on_the_results": {"notes": ["Every transition is moved up by 1.20 eV, which makes the least direct gap 4.83 eV, as in HSE06. The band gap in HSE06 is 4.76 eV, and without phonons nothing is absorbed between the two.", "The transition across r²SCAN+U's least direct gap, at Γ, is forbidden or nearly so: its Kane energy 2|p|²/m is under 0.01 eV. No transition at that point up to 3.0 eV higher has a mean Kane energy of 1 eV.", "Direct absorption that is under 1 per μm, but can still matter in a thick piece, begins at the least direct gap of 4.83 eV.", "Some polarisation reaches 1 per μm at 6.62 eV, and at 7.49 eV all of them do, a spread of 0.88 eV. By axis, it is first reached at 6.62 eV across c and 7.49 eV along c.", "Up to 12 eV, the mean ε₂, smoothed, has peaks of 1.7 at 10.4 eV, 1.6 at 11.1 eV and 1.8 at 11.8 eV.", "The remaining notes are on the crystal's structure and ground state.", "The magnetic order is undecided, since the lowest states are too close to rank with confidence.", "The gap depends on the order: in r²SCAN+U and on the same k-points, another state, with opposed spins and no net moment, has a gap that is 0.17 eV wider."]}, "run_times": {"this_property": ["HSE06 single point with band energies (9 atoms, 4×4×4 k-mesh, bands at 2 k-points, spin-polarised): 39 s on 16 vCPUs (AMD EPYC).", "r²SCAN+U single point with independent-particle optics, 2 runs (9 atoms, 392 k-points, spin-polarised): 73 s (1 k-point for the optics, 27 empty bands) and 9.5 min (39 empty bands) on 4 vCPUs (AMD EPYC).", "Together these used 53 vCPU-minutes."]}}